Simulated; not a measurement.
{"formula": "CuCdCr4S8", "space_group": "F-43m", "property": "relaxed structure and formation energy", "method": {"name": "r²SCAN", "program": "dft", "known_error": "On magnetic metals in our tests, it missed measured formation enthalpies by 0.08 eV per atom and volumes by 2% on average. Its competing phases and elements may have used any of our builds. Put on one zero, their energies agreed within 0.13 meV per atom in nine of ten, but about one magnetic run in fifty ended in another state."}, "notes": ["A learned potential took the relaxation's first steps, and DFT finished it. No distortion of lower symmetry was looked for, except any that an order of spins or orbitals brings, so the crystal may be unstable against one.", "The hull is built from a list of measured and predicted phases of these elements, in the same method. Most of those were relaxed by a learned potential and then loosely by DFT, which in a few left the potential's cell as it was.", "In our tests the cohesive energies of 22 transition metals missed by 0.4 eV per atom on average, and a compound carries its elements' errors in proportion.", "The states at the Fermi level are averaged over about 0.1 eV.", "A label such as S1 counts that element's sites, in the structure's order.", "Our list of phases has no other structure of this formula, so none was compared.", "Without a U, r²SCAN can turn an insulating sulfide or selenide with moments into a metal, as r²SCAN did GaV₄S₈ in our tests, though most such metals had no gap in HSE06 either.", "r²SCAN can give a metal moments that are too large, or that the real one lacks, and can choose the wrong order."], "values": {"formation_energy_eV_per_atom": -0.929, "energy_above_hull_meV_per_atom": 24, "cohesive_energy_eV_per_atom": 3.97, "band_gap_eV": 0.0, "states_at_fermi_level_per_eV_per_atom": 0.41, "unenhanced_sommerfeld_coefficient_mJ_per_K2_per_mol_of_atoms": 0.95, "density_g_per_cm3": 4.16, "volume_Å3_per_atom": 18.25, "magnetic_order": "ferromagnetic", "kind_of_order_is_decided_in_this_method": true, "net_moment_μB_per_formula_unit": 11.0, "dimensions_of_bonding": 3, "is_polar": false, "nearest_neighbours_Å": {"Cu–S": 2.32, "Cr–S": 2.4, "Cd–S": 2.45}, "neighbours": {"Cu": "4 S at 2.32 Å [CuS₄ tetrahedron]", "Cd": "4 S at 2.45 Å [CdS₄ tetrahedron]", "Cr": "6 S (3 at 2.40 and 3 at 2.42 Å) [CrS₆ octahedron, angles 82 to 96°]", "S1": "3 Cr at 2.40 Å and 1 Cd at 2.45 Å", "S2": "1 Cu at 2.32 Å and 3 Cr at 2.42 Å"}, "shortest_distances_of_other_pairs_Å": {"Cr–Cr": 3.51}, "lowest_mixture_of_other_formulas": [{"formula": "CdCr2S4", "space_group": "Fd-3m", "share_of_atoms": 0.5, "formation_energy_eV_per_atom": -1.015, "structure_is_from": "the Materials Project"}, {"formula": "CuCr2S4", "space_group": "Fd-3m", "share_of_atoms": 0.5, "formation_energy_eV_per_atom": -0.89, "structure_is_from": "the Materials Project"}], "energy_above_that_mixture_meV_per_atom": 24}, "structure": {"cell": {"a": 10.073}, "sites": [["Cu", "4a", 0, 0, 0], ["Cd", "4c", 0.25, 0.25, 0.25], ["Cr", "16e", 0.6269, 0.6269, 0.6269], ["S", "16e", 0.3902, 0.3902, 0.3902], ["S", "16e", 0.8671, 0.8671, 0.8671]], "relaxed_in": "r²SCAN", "before_relaxation": {"source": "a calculated one, made by putting other elements into a structure from the Materials Project or the Crystallography Open Database and relaxing it with the learned potential PET-OMat", "space_group": "F-43m", "cell": {"a": 10.092}, "sites": [["Cu", "4a", 0, 0, 0], ["Cd", "4c", 0.25, 0.25, 0.25], ["Cr", "16e", 0.6275, 0.6275, 0.6275], ["S", "16e", 0.3913, 0.3913, 0.3913], ["S", "16e", 0.8662, 0.8662, 0.8662]]}}, "notes_on_the_results": {"notes": ["Through its 4 S, Cu shares corners with 12 Cr. Through its 4 S, Cd shares corners with 12 Cr. Through its 6 S, Cr shares edges with 6 Cr, and corners with 3 Cu and 3 Cd.", "The formation energy is relative to fcc Cu, hcp Cd, antiferromagnetic bcc Cr and orthorhombic S₈.", "Its Fermi level lies about 0.2 eV below a gap of about 0.9 eV, with 1 hole between them for every 14 atoms."]}, "run_times": {"relaxation_and_ground_state": ["The learned potential PET-OMat, first guess at the structure, which DFT may not use (14 atoms): 11 s on 4 vCPUs (AMD EPYC).", "r²SCAN single point, 6 runs (14 atoms): from 12 s (5×5×5 k-mesh, light settings) to 43 s (5×5×5 k-mesh, spin-polarised, light settings) on 4 vCPUs (Intel Xeon), summing to 2.6 min.", "r²SCAN single point, 6 runs (spin-polarised): from 8 s (28 atoms, 64 k-points, light settings) to 43 s (28 atoms, 256 k-points) on 16 vCPUs, summing to 1.9 min.", "r²SCAN relaxation, 2 runs (spin-polarised, 5 steps): 13 s (14 atoms, 6×6×6 k-mesh) and 34 s (28 atoms, 108 k-points) on 16 vCPUs (Intel Xeon).", "r²SCAN single point with band energies, 2 runs (14 atoms, 8×8×8 k-mesh, spin-polarised): 18 s (bands at 2 k-points) and 29 s (bands at 47 k-points) on 16 vCPUs (Intel Xeon).", "Together these used 66 vCPU-minutes."]}}